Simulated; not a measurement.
{"formula": "Na3LiHf2Se6", "space_group": "C2/m", "property": "relaxed structure and formation energy", "method": {"name": "r²SCAN", "program": "dft", "known_error": "On compounds other than oxides and halides in our tests, it missed measured formation enthalpies by 0.06 eV per atom and volumes by 1.6% on average. Its competing phases and elements may have used any of our builds. Put on one zero, their energies agreed within 0.13 meV per atom in nine of ten, but about one magnetic run in fifty ended in another state."}, "notes": ["A learned potential took the relaxation's first steps, and DFT finished it. No distortion of lower symmetry was looked for, except any that an order of spins or orbitals brings, so the crystal may be unstable against one.", "The values with spin–orbit coupling rest on a further run, with no atom moved. All the others leave it out.", "The hull is built from a list of measured and predicted phases of these elements, in the same method. Most of those were relaxed by a learned potential and then loosely by DFT, which in a few left the potential's cell as it was.", "In our tests the cohesive energies of 22 transition metals missed by 0.4 eV per atom on average, and a compound carries its elements' errors in proportion.", "A label such as Na1 counts that element's sites, in the structure's order.", "The formation energy is relative to bcc Na, bcc Li, hcp Hf and trigonal Se.", "Our list of phases has no other structure of this formula, so none was compared.", "The gap in r²SCAN is typically 20 to 30% too narrow, by our tests.", "With spin–orbit coupling a gap in r²SCAN is usually too narrow, so it needn't be nearer the real one than the gap without."], "values": {"formation_energy_eV_per_atom": -1.538, "energy_above_hull_meV_per_atom": 0, "cohesive_energy_eV_per_atom": 4.26, "band_gap_eV": 1.83, "gap_is_direct": false, "least_direct_gap_eV": 2.02, "density_g_per_cm3": 5.48, "volume_Å3_per_atom": 22.91, "magnetic_order": "none", "formation_energy_with_spin_orbit_eV_per_atom": -1.536, "band_gap_with_spin_orbit_eV": 1.67, "least_direct_gap_with_spin_orbit_eV": 1.99, "dimensions_of_bonding": 3, "is_polar": false, "nearest_neighbours_Å": {"Hf–Se": 2.68, "Li–Se": 2.81, "Na–Se": 2.9}, "neighbours": {"Na1": "6 Se (2 at 2.90 and 4 at 3.01 Å) [NaSe₆ octahedron, angles 81 to 99°]", "Na2": "6 Se (2 at 2.93, 2 at 2.97 and 2 at 3.02 Å) [NaSe₆ octahedron, angles 80 to 100°]", "Li": "6 Se at 2.81 Å [LiSe₆ octahedron, angles 86 to 94°]", "Hf": "6 Se (4 at 2.68 and 2 at 2.69 Å) [HfSe₆ octahedron, angles 85 to 92°]", "Se1": "2 Hf at 2.69 Å, 1 Li at 2.81 Å and 3 Na (1 at 2.90 and 2 at 2.97 Å)", "Se2": "2 Hf at 2.68 Å, 1 Li at 2.81 Å and 3 Na (1 at 2.93, 1 at 3.01 and 1 at 3.02 Å)"}, "shortest_distances_of_other_pairs_Å": {"Na–Na": 3.8, "Hf–Hf": 3.92, "Li–Hf": 3.92}, "lowest_mixture_of_other_formulas": [{"formula": "Na2HfSe3", "space_group": "C2/m", "share_of_atoms": 0.75, "formation_energy_eV_per_atom": -1.535, "structure_is_by_analogy": true}, {"formula": "Li2HfSe3", "space_group": "C2/m", "share_of_atoms": 0.25, "formation_energy_eV_per_atom": -1.529, "structure_is_from": "Alexandria"}], "energy_above_that_mixture_meV_per_atom": -4}, "structure": {"cell": {"a": 6.805, "b": 11.792, "c": 7.219, "beta": 108.37}, "sites": [["Na", "2a", 0, 0, 0], ["Na", "4g", 0, 0.3387, 0], ["Li", "2d", 0, 0.5, 0.5], ["Hf", "4h", 0, 0.1677, 0.5], ["Se", "4i", 0.225, 0, 0.7192], ["Se", "8j", 0.2481, 0.3257, 0.7202]], "relaxed_in": "r²SCAN", "before_relaxation": {"source": "a calculated one from the Alexandria database", "space_group": "C2/m", "cell": {"a": 6.831, "b": 11.838, "c": 7.302, "beta": 108.24}, "sites": [["Na", "2a", 0, 0, 0], ["Na", "4g", 0, 0.3377, 0], ["Li", "2d", 0, 0.5, 0.5], ["Hf", "4h", 0, 0.1676, 0.5], ["Se", "4i", 0.2248, 0, 0.7178], ["Se", "8j", 0.2471, 0.3261, 0.7182]]}}, "notes_on_the_results": {"notes": ["Through its 6 Se, each Na shares edges with 6 Na, 2 Li and 4 Hf, and corners with 2 Li and 4 Hf. Through its 6 Se, Li shares edges with 6 Na and 6 Hf, and corners with 6 Na. Through its 6 Se, Hf shares edges with 6 Na, 3 Li and 3 Hf, and corners with 6 Na.", "The relaxed crystal is itself among the listed phases, one from Alexandria.", "No moments survive from a start with parallel spins.", "The band gap is indirect, from Γ to the zone-boundary point k = (0, 1, 0). The least direct gap lies at the zone-boundary point k = (0, 1, 0). Here k is in the reciprocal axes of the conventional cell."]}, "run_times": {"relaxation_and_ground_state": ["The learned potential PET-MAD, first guess at the structure, which DFT may not use (12 atoms): 12 s on 4 vCPUs (Intel Xeon).", "r²SCAN single point, 2 runs (12 atoms): 9 s (3×3×3 k-mesh) and 28 s (36 k-points, spin-polarised) on 4 vCPUs (Intel Xeon).", "r²SCAN single point (12 atoms, 180 k-points): 8 s on 16 vCPUs (AMD EPYC).", "r²SCAN relaxation (12 atoms, 36 k-points, 4 steps): 26 s on 4 vCPUs (Intel Xeon).", "r²SCAN single point with band energies (12 atoms, 36 k-points, bands at 64 k-points): 10 s on 16 vCPUs (Intel Xeon).", "r²SCAN single point with band energies (12 atoms, 36 k-points, bands at 10 k-points): 14 s on 4 vCPUs (Intel Xeon).", "r²SCAN+SOC single point with band energies, 2 runs (12 atoms, 3×3×3 k-mesh): 6 s (bands at 9 k-points) and 7 s (with a search for the band edges over many further k-points) on 16 vCPUs (AMD EPYC).", "Together these used 14 vCPU-minutes."]}}